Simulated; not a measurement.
{"formula": "SnGe", "space_group": "F-43m", "property": "band gap", "method": {"name": "HSE06, without phonons or spin–orbit coupling, but for the values that name the coupling", "program": "dft", "known_error": "In our tests HSE06 closed several narrow gaps, of up to 0.3 eV, and an optical one of 0.75 eV. A zero can also be false where the real crystal has a lower symmetry."}, "notes": ["The remaining notes are on the crystal's structure and ground state.", "r²SCAN puts grey tin, the reference for Sn, about 0.1 eV per atom too far below white tin, the metal (against the real difference in Mehl et al., arXiv:2010.07168). So a metal's formation energy can be about 0.1 eV too high for each Sn atom, as our fit to measured intermetallics also finds, with a wide scatter. That changes its energy above the hull only where elemental Sn is a competing phase."], "caution": "The crystal's structure or ground state is in some doubt; see the notes after the results.", "values": {"band_gap_eV": 0.0, "band_gap_with_spin_orbit_eV": 0.0}, "structure": {"cell": {"a": 6.129}, "sites": [["Sn", "4a", 0, 0, 0], ["Ge", "4c", 0.25, 0.25, 0.25]], "relaxed_in": "r²SCAN", "starting_structure": "a calculated one from the Alexandria database"}, "ground_state": {"method": "r²SCAN", "program": "dft", "energy_above_hull_meV_per_atom": 30, "band_gap_eV": 0.0, "band_gap_with_spin_orbit_eV": 0.0, "magnetic_order": "none"}, "notes_on_the_results": {"notes": ["The bands touch, cross or nearly do, so any gap is under 0.05 eV.", "The band edges aren't followed once the gap has closed, so how far the bands overlap or have crossed is unknown.", "When HSE06 is made self-consistent with spin–orbit coupling, any gap is still under 0.05 eV.", "The remaining notes are on the crystal's structure and ground state.", "Only estimates put some other structures of this formula higher, so one may still be lower. They rest partly on a stored DFT result in the DFT code's r²SCAN+rVV10, shifted by a fit to the scale of the DFT code's r²SCAN, and partly on a structure that a learned potential relaxed, and DFT didn't.", "The ground state's bands, in r²SCAN, touch or overlap only slightly, and that functional can close a real gap."]}, "run_times": {"this_property": ["HSE06 single point with band energies (2 atoms, 6×6×6 k-mesh, bands at 1 k-point): 11 s on 16 vCPUs (AMD EPYC).", "HSE06+SOC single point (2 atoms, 6×6×6 k-mesh): 26 s on 16 vCPUs (AMD EPYC).", "Together these used 9.9 vCPU-minutes."]}}